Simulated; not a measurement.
{"formula": "K5AgO2S", "space_group": "P4/mmm", "property": "self-trapping of a carrier as a small polaron", "of": {"carrier": "electron"}, "method": {"name": "r²SCAN+rVV10 supercell at one k-point, searched from several distortions in PBEsol, with the carrier's self-interaction avoided by taking its energy from an orbital of the distorted, neutral cell and its forces from a run with a twentieth of it", "program": "VASP 6.6.1, with our DFT code for the permittivities", "known_error": "In 34 cases in oxides and halides, of which only three were free holes, it agreed with measurement on whether a carrier traps itself."}, "notes": ["A starting distortion around a single atom was calculated for K and Ag, and for no other element.", "Only a few of the crystal's bonds and sites were distorted, so a trap elsewhere isn't ruled out.", "The remaining notes are on the crystal's structure and ground state.", "r²SCAN+rVV10 puts Cu's and Ag's filled d levels too high, so such a compound's gap is typically 0.6 to 1.1 eV too narrow, and can close."], "values": {"trapping_energy_eV": 0.0}, "structure": {"cell": {"a": 5.166, "c": 9.114}, "sites": [["K", "1a", 0, 0, 0], ["K", "4i", 0, 0.5, 0.2394], ["Ag", "1b", 0, 0, 0.5], ["O", "2g", 0, 0, 0.2803], ["S", "1c", 0.5, 0.5, 0]], "relaxed_in": "r²SCAN+rVV10", "starting_structure": "a calculated one from the Open Quantum Materials Database"}, "ground_state": {"method": "r²SCAN+rVV10", "program": "our DFT code", "energy_above_hull_meV_per_atom": 33, "magnetic_order": "none"}, "notes_on_the_results": {"notes": ["The supercell has 54 atoms, and its images lie 11.6 Å apart. In that cell, at one mean-value k-point, away from Γ, VASP relaxed four starting distortions with PBEsol, in which none bound the electron, and then the likeliest of them with r²SCAN+rVV10. In r²SCAN+rVV10, at that k-point, the undistorted cell's lowest empty orbital is 58% on K, 24% on O and 16% on Ag, counting only what lies within spheres about the atoms, which would miss much of it if it is s-like.", "No self-trapped electron was found. From the likeliest starting structure it spread too far to count as localised in both functionals, even when the forces that it exerts on the atoms were artificially increased. So the trapping energy is given as 0. A large polaron, wider than the cell, isn't ruled out."]}, "run_times": {"this_property": ["Our DFT code, r²SCAN single point, 2 runs (9 atoms): 5 s (75 k-points) and 7 s (150 k-points) on 4 vCPUs.", "Our DFT code, r²SCAN single point with band energies, 2 runs (9 atoms, 75 k-points): 5 s (bands at 22 k-points) and 15 s (bands at 45 k-points) on 4 vCPUs (Intel Xeon).", "Our DFT code, r²SCAN DFPT Γ-point phonons, permittivity and Born charges with their ground state (9 atoms, 64 k-points, further k-points of its own for the field's response): 59 s on 4 vCPUs (Intel Xeon Platinum 8488C)."]}}